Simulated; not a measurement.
{"material": "amorphous Nb₀.₅Ti₀.₅O₁.₃₇N₀.₅₉ on GaN", "family": "amorphous insulators on GaN and silicon carbide", "design": {"channel": "GaN", "host": "Ti", "guest": "Nb", "share": 0.5, "nitrogen": 0.3}, "what": "band alignment of amorphous Nb₀.₅Ti₀.₅O₁.₃₇N₀.₅₉ on GaN(0001)", "method": "The line-up is the mean of 10 stacks in r²SCAN, and the insulator's edges are the median of 5 vibrating cells in dielectric-dependent PBE0. All were quenched with the learned potential PET-MAD. The channel's edges are HSE06's, with spin–orbit coupling. The code is our DFT code, but for the channel's lattice and spin–orbit shift and the permittivity, which are VASP's. The interfaces are abrupt, with no interlayer. A stack has a gap if r²SCAN gives it over 0.3 eV at its one k-point. The others are averaged in, and the barriers are unsound if they are the majority. The optical permittivity is from r²SCAN in VASP.", "check_against_measurements": {"summary": "Barriers for holes were compared with 18 photoemission values from three groups, mostly of simple oxides on GaN. A change of insulator within one group's values was 0.63 eV off, against 1.03 eV for predicting no change, but among the metal oxides alone it was hardly better than predicting no change. Barriers for electrons failed the same check (1.6 eV off, no better than no change), and oxynitrides, the interface's own dipole and the other properties are unchecked.", "properties": {"barrier for holes": {"bar": "missed, with an error in a change of 0.63 eV, where 0.5 was allowed and predicting no change gives 1.03", "least_change_taken_as_resolved": "0.65 eV"}}, "failed": {"barrier for electrons": "an error in a change of 1.63 eV, against a bar of 0.50 and 1.60 for predicting no change"}}, "known_limit": "Against 12 measured cases on GaN and SiC, ten of this method's conduction edges were within about 0.8 eV, as often high as low. MgO's was about 3 eV too low, and that of an oxide of Al and Ti 1.5 eV too high. So a change in the barrier for electrons between insulators was no better than predicting none.", "caveats": ["By our own rule, a cell is partly crystallised if its cations' strongest Bragg peak is over half a perfect crystal's. Glassy ones have 0.15 to 0.4 of it, and some lie between.", "The hybrid's gaps of these glasses can miss those of real films by about 2 eV either way. Silica's is 9.9 eV against a measured 8.9 (Afanas'ev and Stesmans, 2000), and MgO's barriers on GaN are 2.3 eV for holes and 0.1 for electrons, against a measured 1.2 and 2.8 (Supardan and colleagues, 2019)."], "against_photoemission": "This very pair wasn't compared. In the check's TiO₂ on GaN, the insulator's conduction edge over the channel's valence edge is 0.53 eV above one group's measured value, and the barrier for holes is 0.34 eV above one group's measured value. Nitrogen moves the valence edge, and this design may miss by another amount.", "percent_of_stacks_with_a_gap": 100.0, "channel_gap_ev": 3.154, "values": {"electron_barrier_ev": 0.071, "hole_barrier_ev": -0.17, "insulator_gap_ev": 3.056, "density_g_cm3": 4.239, "optical_permittivity": 6.501}, "standard_errors_of_sampling": {"electron_barrier_ev": 0.068, "hole_barrier_ev": 0.047, "insulator_gap_ev": 0.047, "density_g_cm3": 0.046, "optical_permittivity": 0.125}, "partly_crystallised_but_counted_with_the_rest": {"stacks": "0 of 10", "cells_of_the_glass": "0 of 5"}, "definitions": "The barrier for holes is the channel's valence edge less the insulator's, and that for electrons is the insulator's conduction edge less the channel's. By our own rule, the glass's valence edge passes over one filled level for every 20 anions, which in oxides usually puts it 0.2 to 0.7 eV under the highest, and with nitrogen can put it further. Its conduction edge passes over up to as many empty levels that are spread over fewer than ten atoms.", "run_times": ["r²SCAN and HSE06 on the channel's crystal in our DFT code (4 atoms): 11 s on 16 vCPUs (Intel Xeon).", "melt, quench and vibrations of the glass with PET-MAD, 6 runs (106 atoms): 2,206 to 2,935 s each on 4 vCPUs (AMD EPYC).", "r²SCAN relaxation of the glass in our DFT code, with no result: 943 s on 16 vCPUs (Intel Xeon).", "r²SCAN relaxation of the glass in our DFT code, 5 runs (106 atoms): 494 to 1,170 s each on 16 vCPUs (Intel Xeon).", "levels of the glass in our DFT code, once with HSE06 and twice with dielectric-dependent PBE0, 5 runs (106 atoms): 465 to 590 s each on 16 vCPUs (Intel Xeon).", "melt and quench of the insulator on the channel with PET-MAD, 10 runs (288 atoms): 866 to 2,618 s each on 16 vCPUs (AMD EPYC, Intel Xeon).", "r²SCAN relaxation of the stack in our DFT code, 10 runs (378 atoms): 513 to 1,168 s each on 16 vCPUs (Intel Xeon)."]}